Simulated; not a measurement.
{"formula": "LuN", "space_group": "Fm-3m", "property": "the gap and the moments in a hybrid functional", "method": {"name": "a hybrid functional, starting from the crystal as relaxed in r²SCAN", "program": "dft", "settings": {"hybrid": "r2SCANh"}, "run_in": "r²SCANh", "as_run": ["The DFT code calculated the crystal as relaxed in r²SCAN, with no atom moved, in r²SCANh, which has 10% exact exchange at every range, with the rest of exchange and correlation from r²SCAN."], "in_general": "Bands and any moments are made self-consistent in the hybrid from the ground state's magnetic order, with atoms held and without spin–orbit coupling. The less a crystal screens, the more exact exchange it needs. In our tests against 125 nonmagnetic solids' measured gaps, HSE06 was mostly nearer where PBE0 gave under 5 eV, which averaged 0.5 too wide. PBE0 was nearer above. Beyond 6.5 eV both fell short. The DFT code gives the levels and the moments, and our own scripts find the band edges among them."}, "notes": ["The DFT code calculated the crystal as relaxed in r²SCAN, with no atom moved, in r²SCANh, which has 10% exact exchange at every range, with the rest of exchange and correlation from r²SCAN."], "structure": {"cell": {"a": 4.737}, "sites": [["Lu", "4a", 0, 0, 0], ["N", "4b", 0.5, 0.5, 0.5]], "relaxed_in": "r²SCAN", "starting_structure": "a measured one from the Crystallography Open Database"}, "values": {"band_gap_by_r²SCANh_in_eV": 0.82}, "notes_on_the_results": {"notes": ["Band gap (r²SCANh): 0.82 eV, indirect, from Γ to X. The least direct gap is 1.54 eV, at X. r²SCAN's own gap is 0.20 eV, and its least direct gap is 0.89 eV."]}, "run_times": {"this_calculation": ["r²SCANh single point (2 atoms, 8×8×8 k-mesh): 5 s on 16 vCPUs (Intel Xeon).", "r²SCANh single point with band energies (2 atoms, 8×8×8 k-mesh, bands at 3 k-points): 6 s on 16 vCPUs (AMD EPYC).", "Together these used 2.9 vCPU-minutes."]}}